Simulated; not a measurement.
{"formula": "SrMgPt2In", "space_group": "I-4m2", "property": "Bader charges", "method": {"name": "r²SCAN, with Bader's analysis of the density", "program": "our DFT code", "known_error": "In our tests on over 100 crystals, our DFT code's and VASP's mean charges of an element differed by 0.01 e in the median, and by about 0.3 e at most, in perchlorates, where our DFT code's match a calculation with all the electrons."}, "notes": ["A Bader charge is not an oxidation state: in a salt it's usually smaller, and in an alloy it also counts how the atoms share the space.", "Our own script averages the atoms' charges, and gives any maximum of the density on a bond between two like atoms of a non-metal or metalloid to those atoms.", "Electrons between the atoms, as in an electride, count as an atom's unless the density has a maximum there.", "The values leave out spin–orbit coupling."], "structure": {"cell": {"a": 4.321, "c": 11.927}, "sites": [["Sr", "2a", 0, 0, 0], ["Mg", "2c", 0, 0.5, 0.25], ["Pt", "4e", 0, 0, 0.3896], ["In", "2d", 0, 0.5, 0.75]], "relaxed_in": "r²SCAN", "starting_structure": "a calculated one from the Alexandria database"}, "values": {"mean_charges_e": {"Sr": 1.44, "Mg": 1.56, "Pt": -1.65, "In": 0.29}, "mean_basin_volumes_Å3": {"Sr": 18.8, "Mg": 6.4, "Pt": 32.0, "In": 22.1}}, "ground_state": {"method": "r²SCAN", "program": "our DFT code", "energy_above_hull_meV_per_atom": 34, "magnetic_order": "none"}, "run_times": {"this_property": ["Our DFT code, r²SCAN single point with Bader charges (5 atoms, 864 k-points): 16 s on 4 vCPUs (AMD EPYC)."]}}